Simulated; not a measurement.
{"formula": "CsGaS3", "space_group": "P2_1/c", "property": "band gap", "method": {"name": "HSE06, without phonons or spin–orbit coupling, but for the values that name the coupling", "program": "dft", "known_error": "In our tests on 150 semiconductors to which it gave 1 to 4 eV, HSE06 missed the measured gap by 0.3 eV on average, and was up to about 1 eV too narrow in ionic ones."}, "notes": ["HSE06's band edges were sought on its k-mesh, at points where the ground state's bands lie at or near their edges, and where its own levels pointed to a narrower gap. So a place that symmetry doesn't fix is usually taken from those bands, and is only rough.", "Coordinates of k are in the reciprocal axes of the conventional cell."], "structure": {"cell": {"a": 7.489, "b": 12.443, "c": 6.373, "beta": 107.95}, "sites": [["Cs", "4e", 0.2444, 0.0829, 0.2112], ["Ga", "4e", 0.3136, 0.7278, 0.3623], ["S", "4e", 0.0554, 0.6733, 0.8678], ["S", "4e", 0.1977, 0.5818, 0.1453], ["S", "4e", 0.4882, 0.6724, 0.6992]], "relaxed_in": "r²SCAN+rVV10", "starting_structure": "a calculated one from the Materials Project"}, "values": {"band_gap_eV": 3.66, "gap_type": "indirect", "valence_top_at": "near k = (0.03, 0, −0.16)", "conduction_bottom_at": "near k = (0.11, 0, 0.24)", "least_direct_gap_eV": 3.71, "least_direct_gap_at": "near k = (0.07, 0, 0.2)", "band_gap_with_spin_orbit_eV": 3.66}, "measured": ["The measured optical gap is 2.78 eV, at an unstated temperature, by diffuse reflectance spectroscopy, on a powder, taken here to be of the form with space group P2_1/c (Friedrich et al., Crystal Growth & Design, 2017).", "A measured optical gap includes the effect of vibrations, which usually narrow it, by as much as 1 eV in the widest gaps. The exciton's binding lowers it too, and only some calculations include that. It can lie above a calculated one where the gap is indirect or forbidden, or where it is read from a Tauc plot, which depends on the kind of transition that is assumed.", "Measured: band gap 2.78 eV (powder, optical absorption edge)."], "ground_state": {"method": "r²SCAN+rVV10", "program": "dft", "energy_above_hull_meV_per_atom": 13, "band_gap_eV": 2.85, "magnetic_order": "none"}, "notes_on_the_results": {"notes": ["At their nearest, the two edges' k-points lie 0.18 Å⁻¹ apart.", "Spin–orbit coupling doesn't change the gap in r²SCAN on this structure, and so is taken not to change HSE06's."]}, "run_times": {"this_property": ["HSE06 single point with band energies (20 atoms, 18 k-points, bands at 10 k-points): 31 s on 32 vCPUs (AMD EPYC).", "r²SCAN single point (20 atoms, 20 k-points): 10 s on 4 vCPUs (AMD EPYC).", "r²SCAN single point (20 atoms, 90 k-points): 12 s on 16 vCPUs (AMD EPYC).", "r²SCAN single point with band energies, 2 runs (20 atoms, 20 k-points): 9 s (bands at 27 k-points) and 19 s (bands at 70 k-points) on 16 vCPUs (AMD EPYC).", "r²SCAN single point with band energies (20 atoms, 20 k-points, bands at 11 k-points): 23 s on 4 vCPUs (AMD EPYC).", "r²SCAN+SOC single point with band energies (20 atoms, 20 k-points, with a search for the band edges over many further k-points): 52 s on 16 vCPUs (Intel Xeon).", "Together these used 43 vCPU-minutes.", "Of these, the runs added for a study of the band edges with spin–orbit coupling (methods run: r²SCAN, r²SCAN+SOC) used 27 vCPU-minutes.", "A calculation may also rest on runs that weren't added for it."]}}